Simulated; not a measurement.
{"formula": "LaRh6As4", "space_group": "P-6m2", "property": "relaxed structure and formation energy", "method": {"name": "r²SCAN", "program": "dft", "known_error": "On compounds other than oxides and halides in our tests, it missed measured formation enthalpies by 0.06 eV per atom and volumes by 1.6% on average. Its competing phases and elements may have used any of our builds. Put on one zero, their energies agreed within 0.13 meV per atom in nine of ten, but about one magnetic run in fifty ended in another state."}, "notes": ["A learned potential took the relaxation's first steps, and DFT finished it. No distortion of lower symmetry was looked for, except any that an order of spins or orbitals brings, so the crystal may be unstable against one.", "The hull is built from a list of measured and predicted phases of these elements, in the same method. Most of those were relaxed by a learned potential and then loosely by DFT, which in a few left the potential's cell as it was.", "In our tests the cohesive energies of 22 transition metals missed by 0.4 eV per atom on average, and a compound carries its elements' errors in proportion.", "The states at the Fermi level are averaged over about 0.1 eV.", "A label such as Rh1 counts that element's sites, in the structure's order.", "The formation energy is relative to double hcp La, fcc Rh and black As (not its usual form).", "Our list of phases has no other structure of this formula, so none was compared."], "values": {"formation_energy_eV_per_atom": -0.754, "energy_above_hull_meV_per_atom": 17, "cohesive_energy_eV_per_atom": 5.12, "band_gap_eV": 0.0, "states_at_fermi_level_per_eV_per_atom": 0.51, "unenhanced_sommerfeld_coefficient_mJ_per_K2_per_mol_of_atoms": 1.2, "density_g_per_cm3": 10.01, "volume_Å3_per_atom": 15.93, "magnetic_order": "none", "dimensions_of_bonding": 3, "is_polar": false, "nearest_neighbours_Å": {"Rh–As": 2.45, "La–As": 3.09}, "neighbours": {"La": "6 As at 3.09 Å, 6 Rh at 3.17 Å and 2 La at 3.90 Å [LaAs₆ trigonal prism; 3 more As at 4.16 Å]", "Rh1": "5 As (1 at 2.49 and 4 at 2.60 Å) and 6 Rh (2 at 2.89 and 4 at 2.94 Å)", "Rh2": "4 As (2 at 2.45 and 2 at 2.56 Å), 6 Rh (2 at 2.88 and 4 at 2.94 Å) and 2 La at 3.17 Å [RhAs₄ tetrahedron, angles 99 to 116°]", "As1": "9 Rh (3 at 2.49 and 6 at 2.56 Å)", "As2": "6 Rh (2 at 2.45 and 4 at 2.60 Å) and 2 La at 3.09 Å"}, "lowest_mixture_of_other_formulas": [{"formula": "LaRh5As3", "space_group": "Pnma", "share_of_atoms": 0.818, "formation_energy_eV_per_atom": -0.822, "structure_is_by_analogy": true}, {"formula": "RhAs2", "space_group": "P2_1/c", "share_of_atoms": 0.091, "formation_energy_eV_per_atom": -0.568, "structure_is_from": "the Materials Project"}, {"formula": "Rh2As", "space_group": "Fm-3m", "share_of_atoms": 0.091, "formation_energy_eV_per_atom": -0.525, "structure_is_from": "the Materials Project"}], "energy_above_that_mixture_meV_per_atom": 17}, "structure": {"cell": {"a": 7.205, "c": 3.897}, "sites": [["La", "1a", 0, 0, 0], ["Rh", "3j", 0.533, 0.467, 0], ["Rh", "3k", 0.2, 0.8, 0.5], ["As", "1c", "1/3", "2/3", 0], ["As", "3k", 0.8078, 0.1922, 0.5]], "relaxed_in": "r²SCAN", "before_relaxation": {"source": "a calculated one from the Alexandria database", "space_group": "P-6m2", "cell": {"a": 7.249, "c": 3.921}, "sites": [["La", "1a", 0, 0, 0], ["Rh", "3j", 0.5334, 0.4666, 0], ["Rh", "3k", 0.1997, 0.8003, 0.5], ["As", "1c", "1/3", "2/3", 0], ["As", "3k", 0.8077, 0.1923, 0.5]]}}, "notes_on_the_results": {"notes": ["Through its 6 As, La shares faces with 2 La, edges with 12 Rh, and corners with 12 Rh. Through its 5 As, Rh1 shares edges with 2 La and 8 Rh, and corners with 4 La and 12 Rh (Rh–As–Rh 120 to 138°). Through its 4 As, Rh2 shares edges with 2 La and 6 Rh, and corners with 14 Rh (Rh–As–Rh 99 to 142°).", "The relaxed crystal is itself among the listed phases, one from Alexandria.", "No lower state came from starting with parallel spins."]}, "run_times": {"relaxation_and_ground_state": ["The learned potential PET-MAD, first guess at the structure, which DFT may not use (11 atoms): 10 s on 4 vCPUs (AMD EPYC).", "r²SCAN single point, 5 runs (11 atoms): from 11 s (225 k-points, light settings) to 24 s (225 k-points, spin-polarised, light settings) on 4 vCPUs (AMD EPYC), summing to 80 s.", "r²SCAN relaxation (11 atoms, 270 k-points, 5 steps): 10 s on 16 vCPUs (AMD EPYC).", "r²SCAN single point with band energies (11 atoms, 360 k-points, bands at 128 k-points): 15 s on 16 vCPUs (AMD EPYC).", "Together these used 13 vCPU-minutes."]}}